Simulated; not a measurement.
{"formula": "Zr(HPO4)2·H2O", "space_group": "P2_1/c", "property": "band gap", "method": {"name": "HSE06, without phonons or spin–orbit coupling, but for the values that name the coupling", "program": "dft"}, "notes": ["Coordinates of k are in the reciprocal axes of the conventional cell."], "caution": "The crystal's structure or ground state is in some doubt; see the notes after the results.", "values": {"band_gap_eV": 6.84, "gap_type": "indirect", "valence_top_at": "Γ", "conduction_bottom_at": "zone-boundary point k = (0.5, 0.5, −0.5)", "least_direct_gap_eV": 6.9, "least_direct_gap_at": "Γ", "band_gap_with_spin_orbit_eV": 6.83}, "structure": {"cell": {"a": 8.9, "b": 5.168, "c": 16.02, "beta": 111.43}, "sites": [["Zr", "4e", 0.24, 0.2455, 0.487], ["H", "4e", 0.1635, 0.0747, 0.2412], ["H", "4e", 0.2012, 0.6153, 0.2521], ["H", "4e", 0.3114, 0.7207, 0.831], ["H", "4e", 0.4251, 0.7374, 0.7307], ["P", "4e", -0.0044, 0.7452, 0.3827], ["P", "4e", 0.4718, 0.7393, 0.6067], ["O", "4e", 0.0504, 0.0251, 0.4017], ["O", "4e", 0.1025, 0.238, 0.2211], ["O", "4e", 0.1149, 0.1637, 0.0686], ["O", "4e", 0.1405, 0.5631, 0.406], ["O", "4e", 0.2642, 0.7258, 0.766], ["O", "4e", 0.3274, 0.5835, 0.0625], ["O", "4e", 0.3785, 0.1633, 0.4091], ["O", "4e", 0.4324, 0.038, 0.0723], ["O", "4e", 0.482, 0.2466, 0.7896]], "relaxed_in": "r²SCAN+rVV10", "starting_structure": "a calculated one from the Materials Project"}, "ground_state": {"method": "r²SCAN+rVV10", "program": "dft", "energy_above_hull_meV_per_atom": 0, "band_gap_eV": 5.56, "magnetic_order": "none"}, "notes_on_the_results": {"notes": ["The gap with spin–orbit coupling is HSE06's, less the 0.01 eV that the coupling takes from the gap in r²SCAN on this structure.", "The remaining notes are on the crystal's structure and ground state.", "Learned potentials relaxed some other structures of this formula and put them higher, and DFT didn't calculate them, so one may still be lower."], "on_the_method": {"known_error": "In our tests on 19 crystals other than halides to which it gave over 6 eV, HSE06 missed the measured gap, mostly an edge of absorption, by 0.65 eV on average, and was usually too narrow."}}, "run_times": {"this_property": ["HSE06 single point with band energies (64 atoms, 8 k-points, bands at 4 k-points): 52 s on 16 vCPUs (AMD EPYC).", "r²SCAN single point, 2 runs (64 atoms): 8 s (18 k-points) and 14 s (60 k-points) on 16 vCPUs (AMD EPYC).", "r²SCAN single point with band energies, 2 runs (64 atoms, 18 k-points): 21 s (bands at 21 k-points) and 28 s (bands at 43 k-points) on 16 vCPUs (AMD EPYC).", "r²SCAN+SOC single point with band energies (64 atoms, 18 k-points, with a search for the band edges over many further k-points): 72 s on 16 vCPUs (Intel Xeon).", "Together these used 52 vCPU-minutes.", "Of these, the runs added for a study of the band edges with spin–orbit coupling (methods run: r²SCAN, r²SCAN+SOC) used 38 vCPU-minutes.", "A calculation may also rest on runs that weren't added for it."]}}